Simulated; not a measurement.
{"step": "AlH(CH3)2* → Al(CH3)2* + H*", "covered_by": "Al*, 16 in the cell, or 15.8 a nm²", "face": "RhAl(110)", "about": "Part of a network of reactions for the thermal atomic layer deposition of RhAl on itself. The slab was cut from the crystal at rev-vdW-DF2's lattice (a = 2.990 Å), and is 6.4 Å thick, with its lowest 50% of atoms held and Al and Rh outermost. In rev-vdW-DF2 it had the lowest surface energy of 8 endings of 5 low-index faces that aren't polar, each in its smallest cell, at chemical potentials midway between those of the film's equilibria with its two neighbouring solids. In rev-vdW-DF2's tests of this slab with Cl, CO and an adatom, a finer k-mesh than the energies' moved an energy of adsorption by up to 0.04 eV (2.3%), a wider cell (where the site was the same) by 0.009 eV (0.5%), and more held layers by 0.06 eV (3.7%), where the percentages are of those energies' mean size.", "method": "Plane-wave PAW DFT in our DFT code. rev-vdW-DF2 made the structures and vibrations, from starts that learned potentials proposed, and r²SCAN+rVV10, optB88-vdW and RPBE are single points on those structures. optB88-vdW is close kin to rev-vdW-DF2, so their agreement shows little. RPBE has no dispersion, so it binds large fragments too weakly, to the slab and to each other. A star marks what is adsorbed. Energies are electronic, with no zero-point energy unless they say so. PET-MAD ran with D3 dispersion. The slab is Al32Rh32, with its lowest 32 atoms held, in a cell of 1.01 nm² by 27.5 Å, with a dipole correction. Its k-mesh is 2×2 shifted for structures and 3×3 for energies, which are extrapolated from a Gaussian smearing of 0.2 eV. Each energy had a search for lower electronic states. rev-vdW-DF2's also tested for a magnet, and the other methods have spin only where it found one. In a bond or a structure the slab's atoms are marked (s) and the layer's (l), and z is from the slab's highest atom under the layer alone. Atoms count as bonded within 1.22 times the sum of their covalent radii plus 0.1 Å, and hollows of different stacking aren't told apart. Wavenumbers are with the slab held still, so by the reduced mass the stretch of a bond to one of its atoms is too low, by up to about half where that atom is much the lighter. The layer is held still too, so the stretch of a heavy atom's bond to one of its light atoms can be several times too low. The layer serves as the surface. Its atoms stay near their places in the lowest arrangement found in which all touch the slab, and none of the slab's moves by over about 1.8 Å. Each energy is taken against that layer alone. Whatever the equation names is added to the whole layer. Whether such a layer would form, or last at a process's temperature, isn't tested here. Each reactant and product is at its lowest found, in a cell of its own with the whole layer.", "the_layer_alone_in_rev-vdW-DF2": {"copies_by_their_bonds": {"Al to 1 Al and 1 Rh": 4, "Al to 1 Al and 2 Rh": 4, "Al to 2 Al and 1 Rh": 4, "Al to 2 Al": 2, "Al to 2 Al and 2 Rh": 2}, "contacts_of_bonding_length_between_copies": {"Al–Al": 48}}, "search": "The learned potential PET-MAD began 18 scans and 40 guesses with the bonds half made, and refined the lowest. DFT tried 3 of its lowest paths, and a lower one may exist. Moves between sites are taken to be faster than the step.", "known_errors": ["Against 15 barriers of small molecules on Ru, Rh, Ir and NiAl, derived from measurements (three are those of functionals that match molecular beams, one of them RPBE), the mean absolute error was 0.41 eV (46% of the mean size) in rev-vdW-DF2, 0.50 (55%) in r²SCAN+rVV10, 0.35 (39%) in optB88-vdW and 0.16 (18%) in RPBE. On average rev-vdW-DF2 put the 7 from the gas 0.56 eV (77%) too low, the 5 splittings on the surface 0.29 eV (31%) too low and the 3 recombinations 0.28 eV (22%) too high. In rev-vdW-DF2, 29 differences between them of over 0.2 eV (0.87 on average) were 58% off, and 86% had the right sign. So rev-vdW-DF2 missed our pass mark (0.2 eV and 25%, with differences under 50% off and 85% right in sign). RPBE met it. Trends between faces are barely tested. No measured case had a halogen, a precursor or a large ligand, or was on Mo or a silicide.", "In all 26 whole reactions that were checked against tabulated enthalpies (of metal halides, carbonyls and RuO₄), all four methods put the way from the gaseous precursor to the film too far uphill, by a mean 1.6 to 1.9 eV a molecule (47% to 57% of the mean size). Their spread doesn't show this error, and how it's shared among the steps is unknown.", "That check is of clean faces. Among spectators only two values were checked, water's binding among O on Ru and CO's barrier to burning among O on Rh (with 0.44 of a layer, against the measured 0.5), and the mean absolute error was 0.18 eV (20% of the mean size) in rev-vdW-DF2, 0.33 (37%) in r²SCAN+rVV10, 0.18 (21%) in optB88-vdW and 0.27 (30%) in RPBE. These are too few for a pass.", "A lower arrangement may exist. A fragment that is no step's reactant has seldom had such a start.", "Of 161 random states and tops on covered faces, a search twice as long from another seed found one lower by over 0.1 eV for 29 (18%), by 1.12 eV at most, and only a higher one for 25. It found one for 1 of the 2 that had none.", "In 14 random cases with no spin in the narrower cells, VASP's r²SCAN+rVV10 gave the saddles' heights over their two ends within 0.008 eV of this program's on average (1.0% of their mean size), and 0.04 eV at worst."], "outcome": "The top is a saddle that was converged on DFT's forces, with a negative curvature along its mode. DFT relaxations from its two sides gave the structures before and after it. Those could stop at 0.05 eV/Å, so either may be a shelf and no true minimum.", "top_above_the_reactants_eV": {"covered": {"rev-vdW-DF2": 0.32, "r²SCAN+rVV10": 0.36, "optB88-vdW": 0.32, "RPBE": 0.31, "range": "0.05 eV, 15% of their mean size (0.04 eV without RPBE)"}, "clean": {"rev-vdW-DF2": 0.05, "r²SCAN+rVV10": 0.05, "optB88-vdW": 0.06, "RPBE": 0.04}}, "top_above_the_free_molecule_eV": {"covered": {"rev-vdW-DF2": -1.18, "r²SCAN+rVV10": -1.18, "optB88-vdW": -1.23, "RPBE": -0.53, "range": "0.70 eV, 68% of their mean size (0.05 eV without RPBE)", "signs": "agree"}, "clean": {"rev-vdW-DF2": -2.38, "r²SCAN+rVV10": -2.67, "optB88-vdW": -2.3, "RPBE": -1.65}}, "top_above_the_products_eV": {"covered": {"rev-vdW-DF2": 0.08, "r²SCAN+rVV10": 0.09, "optB88-vdW": 0.09, "RPBE": 0.11, "range": "0.03 eV, of values near zero (0.01 eV without RPBE)"}, "clean": {"rev-vdW-DF2": 0.03, "r²SCAN+rVV10": 0.11, "optB88-vdW": -0.06, "RPBE": -0.09}}, "reaction_energy_eV": {"covered": {"rev-vdW-DF2": 0.23, "r²SCAN+rVV10": 0.28, "optB88-vdW": 0.23, "RPBE": 0.2, "range": "0.08 eV, 34% of their mean size (0.05 eV without RPBE)", "signs": "agree"}, "clean": {"rev-vdW-DF2": 0.02, "r²SCAN+rVV10": -0.07, "optB88-vdW": 0.12, "RPBE": 0.13}}, "rise_of_the_top_from_the_clean_face_eV": {"rev-vdW-DF2": 1.21, "r²SCAN+rVV10": 1.49, "optB88-vdW": 1.07, "RPBE": 1.12, "range": "0.42 eV, 34% of their mean size (0.42 eV without RPBE)", "signs": "agree"}, "rates": {"about": "By transition-state theory, at kT/h over the highest in free energy of the top and the two sides, with no tunnelling, diffusion or count of equivalent paths. Where two fragments meet, a constant is per site, and is to be multiplied by both coverages. The adsorbate's atoms vibrate harmonically on a rigid slab, with imaginary modes and those under 50 cm⁻¹ raised to that, which understates the entropy of what is loosely bound. They leave out the layer's own vibrations and the entropy of its arrangements.", "°C": [200, 300, 400], "forward": {"rev-vdW-DF2_zero_point_change_to_the_top_eV": -0.05, "rev-vdW-DF2_prefactor_over_the_top_at_300_°C_per_s": "1.3e+13", "log10_rate_constant_per_s": {"rev-vdW-DF2": [10.2, 10.8, 11.2], "r²SCAN+rVV10": [9.7, 10.3, 10.8], "optB88-vdW": [10.1, 10.7, 11.1], "RPBE": [10.3, 10.9, 11.2], "range": [0.6, 0.6, 0.4], "range_without_RPBE": [0.5, 0.5, 0.4]}}, "backward": {"rev-vdW-DF2_zero_point_change_to_the_top_eV": -0.02, "rev-vdW-DF2_prefactor_over_the_top_at_300_°C_per_s": "1.9e+13", "log10_rate_constant_per_s": {"rev-vdW-DF2": [12.5, 12.7, 12.8], "r²SCAN+rVV10": [12.5, 12.7, 12.8], "optB88-vdW": [12.4, 12.6, 12.7], "RPBE": [12.3, 12.5, 12.6], "range": [0.2, 0.2, 0.2], "range_without_RPBE": [0.1, 0.1, 0.1]}}, "from_the_gas": {"about": "Of an ideal gas that is trapped at every collision, and then either leaves or takes this step, on 15 sites a nm².", "collisions_per_site_and_s_at_10_Pa": [11000.0, 9600.0, 8900.0], "log10_chance_per_collision": {"rev-vdW-DF2": [0.0, 0.0, 0.0], "r²SCAN+rVV10": [0.0, 0.0, 0.0], "optB88-vdW": [0.0, 0.0, 0.0], "RPBE": [0.0, -0.2, -0.5], "range": [0.0, 0.2, 0.5], "range_without_RPBE": [0.0, 0.0, 0.0]}}}, "in_rev-vdW-DF2": {"apart": {"AlH(CH3)2*": "Al to 2 Al; H to 1 Al", "Al(CH3)2*": "Al to 3 Al; C to 1 Al", "H*": "H to 1 Al"}, "along_the_path": {"before": {"eV_against_the_top_on_the_structures_mesh": -0.32, "parting_Al1–H10_Å": 1.8, "bonded": "Al to 2 Al; H to 1 Al"}, "top": {"eV_against_the_top_on_the_structures_mesh": 0.0, "parting_Al1–H10_Å": 2.94, "bonded": "Al to 2 Al; H to 1 Al"}, "after": {"eV_against_the_top_on_the_structures_mesh": -0.02, "parting_Al1–H10_Å": 3.55, "bonded": "Al to 3 Al; H to 1 Al"}}, "at_the_top": {"bonds_to_the_slab_Å": {"Al1–Al(l)": [2.72, 2.9], "H10–Al(l)": [1.62]}, "own_bonds_Å": {"Al1–C2": 1.99, "Al1–C6": 1.98}, "bader_charge_e": "not given, as its basins were doubtful", "work_function_eV": {"the_layer_alone": 4.21, "with_it": 4.48}, "wavenumbers_cm-1": "38i 31 48 77 80 120 134 150 212 375 458 548 566 578 634 643 704 1162 1169 1382 1386 1390 1397 1718 2914 2917 2984 2988 2997 3003", "structure_Å": "Al1 0.00 0.00 4.44; C2 1.66 -0.26 5.49; H3 2.17 0.70 5.63; H4 2.40 -0.97 5.09; H5 1.36 -0.63 6.48; C6 -1.52 0.59 5.56; H7 -1.27 1.55 6.05; H8 -2.50 0.71 5.06; H9 -1.65 -0.16 6.36; H10 0.12 -2.90 4.86; Al(l) -0.67 -0.80 1.93; Al(l) 1.18 1.20 2.07; Al(l) 0.21 -3.05 3.25"}}, "notes": ["On the clean face, the Al–H distance is already 2.03 Å in the minimum before the saddle, which is past what counts as a bond. ", "Where a top lies below the reactants or the products, the barrier is only the rise to the higher of those."], "notes_on_the_results": {"doubts": ["AlH(CH3)2* on the clean face is 0.44 eV higher in rev-vdW-DF2 in the lowest pose found with no bond past the usual limit.", "H* moves an atom of the slab or the layer by 0.92 Å, so it doesn't simply lie on the face as that was cut.", "The top moves an atom of the slab or the layer by 0.89 Å, so it doesn't simply lie on the face as that was cut."]}, "run_times": ["a search for a fragment's layers with the learned potential PET-MAD (84 atoms): 952 s on 16 vCPUs (AMD EPYC).", "anneals by molecular dynamics, and relaxations with a learned potential, and not DFT (80 atoms): 127 s on one shared H100.", "relaxations with a learned potential, and not DFT (80 atoms): 1 s on one shared H100.", "rev-vdW-DF2 relaxation of a slab in our DFT code, 3 runs (80 atoms): 39 to 158 s each on 16 vCPUs (AMD EPYC, Intel Xeon).", "rev-vdW-DF2 single point on a slab in our DFT code, with a search for lower electronic states, 4 runs (80 to 90 atoms): 32 to 377 s each on 16 vCPUs (AMD EPYC, Intel Xeon).", "a search for a fragment's poses with the learned potential PET-MAD (90 atoms): 731 s on 16 vCPUs (AMD EPYC).", "a search for a step's saddles with the learned potential PET-MAD (90 atoms): 1,260 s on 16 vCPUs (AMD EPYC).", "rev-vdW-DF2 search for a saddle and its ends in our DFT code, with the learned potential PET-MAD choosing the steps (90 atoms): 2,322 s on 16 vCPUs (Intel Xeon).", "r²SCAN+rVV10 single point on a slab in our DFT code, with a search for lower electronic states, 2 runs (80 to 90 atoms): 123 to 458 s each on 16 vCPUs (AMD EPYC, Intel Xeon).", "optB88-vdW single point on a slab in our DFT code, with a search for lower electronic states, 2 runs (80 to 90 atoms): 35 to 44 s each on 16 vCPUs (AMD EPYC).", "RPBE single point on a slab in our DFT code, with a search for lower electronic states, 2 runs (80 to 90 atoms): 55 to 59 s each on 16 vCPUs (Intel Xeon).", "rev-vdW-DF2 force constants of an adsorbate by finite differences in our DFT code, 2 runs (90 atoms): 313 to 870 s each on 16 vCPUs (AMD EPYC, Intel Xeon)."]}